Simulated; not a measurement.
{"formula": "TmCdInCl6", "space_group": "P-31c", "property": "refractive index and optical absorption", "method": {"name": "r²SCAN+rVV10 by independent particles, moved to HSE06's gap, without excitons, local fields, phonons or spin–orbit coupling", "program": "our DFT code", "known_error": "We have no test with 4f electrons held in the core, and in our tests on 54 other crystals with direct gaps over 1.2 eV, it missed the refractive index measured below the gap by 3% on average."}, "notes": ["The 4f electrons of Tm are held in the core, so every transition from or to them is missing, and the real crystal can absorb light below these onsets.", "Spin–orbit coupling, which is left out, may lower the onsets.", "The onsets share the error of HSE06's gap. In our tests on six semiconductors with 4f electrons in the core, HSE06's gap was narrower than the measured one, mostly an edge of absorption, by 0.35 eV on average and by up to 0.6.", "The remaining notes are on the crystal's structure and ground state.", "Tm is calculated as trivalent, with its 4f electrons held in the core, so their moment and levels are left out. Its PAW file is pslibrary's, regenerated with an added f projector that was set by agreement with VASP.", "Tm's empty 4f level may really lie below the conduction band, and narrow the gap.", "The gap in r²SCAN+rVV10 is usually too narrow, unless a real 4f level lies inside it."], "values": {"refractive_index_at_long_wavelengths": 1.85, "electronic_permittivity": 3.4, "refractive_index_at_589_nm": 1.9, "birefringence_at_long_wavelengths": 0.002, "birefringence_at_589_nm": 0.0, "abbe_number": 23, "onset_of_direct_absorption_at_1_per_μm_eV": 3.98, "onset_above_band_gap_eV": 0.16, "onset_of_direct_absorption_at_10_per_μm_eV": 4.43, "direct_absorption_at_589_nm_per_μm": 0, "efficiency_of_an_ideal_solar_cell_0.5_μm_thick_by_direct_absorption_percent": 0.1}, "structure": {"cell": {"a": 6.803, "c": 13.283}, "sites": [["Tm", "2c", "1/3", "2/3", 0.25], ["Cd", "2d", "2/3", "1/3", 0.25], ["In", "2b", 0, 0, 0], ["Cl", "12i", 0.0036, 0.3766, 0.1368]], "relaxed_in": "r²SCAN+rVV10", "starting_structure": "a calculated one from the Alexandria database"}, "ground_state": {"method": "r²SCAN+rVV10", "program": "our DFT code", "energy_above_hull_meV_per_atom": 29, "magnetic_order_without_4f_moments": "none"}, "notes_on_the_results": {"notes": ["Every transition is moved up by 0.63 eV, which makes the least direct gap 3.82 eV, as in HSE06. That is also its band gap.", "The transition across r²SCAN+rVV10's least direct gap, at Γ, is weak: its Kane energy 2|p|²/m is 0.81 eV, as a mean over polarisations (0.00 across c and 2.4 along c). The first transition at that point whose mean Kane energy is 1 eV or more lies 1.03 eV higher.", "Some polarisation reaches 1 per μm at 3.84 eV, and at 4.23 eV all of them do, a spread of 0.39 eV. By axis, it is first reached at 4.23 eV across c and 3.84 eV along c.", "Up to 11 eV, the mean ε₂, smoothed by 0.1 eV, has peaks of 0.87 at 4.5 eV, 4.0 at 5.1 eV, 4.0 at 7.7 eV and 4.3 at 10.0 eV."]}, "run_times": {"this_property": ["Our DFT code, HSE06 single point with band energies (18 atoms, 12 k-points, bands at 3 k-points): 2.3 min on 16 vCPUs (Intel Xeon).", "Our DFT code, r²SCAN+rVV10 single point with independent-particle optics (18 atoms, 48 k-points, 190 bands, k·p interpolation between the k-points): 3.3 min on 4 vCPUs (Intel Xeon).", "Our DFT code, r²SCAN+rVV10 single point with independent-particle optics (18 atoms, 48 k-points, 1 k-point for the optics, 50 empty bands): 64 s on 4 vCPUs (Intel Xeon).", "Together these used 54 vCPU-minutes."]}}